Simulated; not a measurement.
{"formula": "NbHTeS", "space_group": "R3m", "property": "spin–orbit splittings at the band edges", "method": {"name": "r²SCAN with spin–orbit coupling", "program": "dft", "known_error": "In our tests on 11 semiconductors with no atom heavier than tellurium, r²SCAN's split-off energies were typically 5% under the measured ones (in Carrier and Wei, arXiv:cond-mat/0403409), while its gaps are usually too narrow, and its spin splittings have had only one test against measurement (Sakano et al., arXiv:1205.3005)."}, "notes": ["The bands, and so the gap, were made self-consistent with spin–orbit coupling, with no atom moved.", "Coordinates of k are in the reciprocal axes of the conventional cell.", "The remaining notes are on the crystal's structure and ground state.", "The gap in r²SCAN+rVV10 is typically 20 to 30% too narrow, by our tests.", "With spin–orbit coupling a gap in r²SCAN+rVV10 is usually too narrow, so it needn't be nearer the real one than the gap without."], "values": {"r²SCAN_gap_without_the_coupling_eV": 1.3, "r²SCAN_gap_with_the_coupling_eV": 1.19, "valence_top_at": "near k = (0.06, 0.02, 1.48)", "conduction_bottom_at": "near k = (0.19, 0.19, 0)", "valence_spin_splitting_meV": 190, "conduction_spin_splitting_meV": 20}, "structure": {"cell": {"a": 3.461, "c": 20.199}, "sites": [["Nb", "3a", 0, 0, 0], ["H", "3a", 0, 0, 0.3254], ["Te", "3a", 0, 0, 0.5667], ["S", "3a", 0, 0, 0.7432]], "relaxed_in": "r²SCAN+rVV10", "starting_structure": "a calculated one from the Open Quantum Materials Database"}, "ground_state": {"method": "r²SCAN+rVV10", "program": "dft", "energy_above_hull_meV_per_atom": 4, "magnetic_order": "none"}, "notes_on_the_results": {"notes": ["Without the coupling, neither edge is a threefold level that lies clear of the other bands, so no split-off energy is given.", "Spins at the valence edge: the band's two branches lie 186 meV apart. The edge lies 0.158 Å⁻¹ from the zone-boundary point k = (0, 0, 1.5), where time reversal makes them meet, and 225 meV higher than the band there. That is more than the splitting, so the edge has been moved by something else, and no linear coefficient describes it. Close to that point the band's branches part by 2αk, with α of 1.32 eV Å across [0 0 1] and next to nothing along it, which doesn't count as the edge's.", "Spins at the conduction edge: the band's two branches lie 20 meV apart. The edge is a valley away from the k-points at which time reversal makes them meet, so it has no linear coefficient."]}, "run_times": {"this_property": ["r²SCAN single point, 2 runs (4 atoms): 6 s (196 k-points) and 6 s (578 k-points) on 4 vCPUs (AMD EPYC).", "r²SCAN single point with band energies, 2 runs (4 atoms, 196 k-points): 7 s (bands at 96 k-points) and 8 s (bands at 44 k-points) on 4 vCPUs (AMD EPYC).", "r²SCAN+SOC single point with band energies (4 atoms, 196 k-points, with a search for the band edges over many further k-points): 13 s on 4 vCPUs (AMD EPYC).", "Together these used 2.7 vCPU-minutes."]}}